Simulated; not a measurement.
{"material": "amorphous SiO₂/largely crystalline HfO₂ with an oxide layer of 75% Mg and 25% B", "family": "dipole layers between amorphous silica and largely crystalline hafnia", "design": {"dopant": "Mg", "codopant": "B", "share": 25}, "added_cations_1e14_per_cm2": {"B": 1.81, "Mg": 5.44}, "method": "Learned potentials made this structure. NEP89 quenched the two films, and PET-MAD relaxed them, and then, with every mass set to 25 u, melted the middle of the stack at 5000 K, held it at 3200 K for 4.5 ps, cooled it to 1400 K in 9 ps and then to 100 K, and relaxed it. r²SCAN at 500 eV (PAW, Γ point, dipole correction) then relaxed it for up to 12 steps, towards 0.12 eV/Å. Atoms tagged 0 stayed where the potentials put them, and those tagged 2 moved as one body. The undoped stacks' and crystalline oxides' values were calculated beforehand in the DFT code, with the same PAW files. A threshold shift is the vacuum step of a blank, which is the same stack with a layer of HfO₂, less this stack's.", "check_against_measurements": "This method missed its check: for six elements, differences between mean shifts were 0.32 V off, where 0.25 was allowed and predicting no change gives 0.44. That supports a large change's direction, and not its size. The other quantities are unchecked.", "limits": "There is no silicon channel, gate metal or fixed charge, and the layer was put at the interface by hand. The potentials have no explicit long-range electrostatics. PET-MAD's energies favour large dipoles more than r²SCAN's do, so it probably exaggerates differences between layers. The slab's free faces can set its gap. The melt's height is fixed by an assumed volume for each oxide, which the added thickness mostly repeats.", "note": "This is one small glass. Its step scatters from glass to glass by 0.6 to 1.2 V, depending on the layer, so only the mean of many is a prediction. A state's shares are as the DFT code divides it among the atoms, and another division would give other shares.", "zero_of_the_shifts": "The blank only adds HfO₂ to HfO₂, which should shift nothing, yet its vacuum step lies 0.26 ± 0.05 V from that of the stack with no layer, for an unknown cause. So the zero of these shifts is unsure by about that much, and those from the blank were mostly more negative than the measured ones. This layer's mean shift is negative from the blank and positive from the stack with no layer, so the calculation doesn't show which way it moves a threshold.", "threshold_shift_of_all_cells_V": {"mean": -0.248, "standard_error": 0.075, "cells": 127, "mean_from_the_stack_with_no_layer": 0.017}, "r2SCAN": {"vacuum_step_hafnia_less_silica_eV": -1.642, "slab_gap_eV": 2.888, "highest_filled_state_shares": {"Si": 0.02, "O": 0.95, "Hf": 0.0, "Mg": 0.03, "B": 0.0}, "lowest_empty_state_shares": {"Si": 0.05, "O": 0.41, "Hf": 0.53, "Mg": 0.01, "B": 0.0}, "threshold_shift_V": 0.133, "largest_force_left_eV_per_angstrom": 0.086, "dopants": {"B": {"effective_coordination_number": 3.41, "oxygen_bond_angstrom": 1.42, "share_of_its_oxygens_on_Si": 0.43, "share_of_its_oxygens_on_Hf": 0.43}, "Mg": {"effective_coordination_number": 3.52, "oxygen_bond_angstrom": 1.97, "share_of_its_oxygens_on_Si": 0.63, "share_of_its_oxygens_on_Hf": 0.53}}, "Si_O_Si_bridges": 39, "oxygens_on_one_Si": 17, "O_O_bonds": 0}, "structure_from_the_learned_potentials": {"cell_angstrom": [10.5, 10.5, 28.0], "elements": "Si O O O O O O Si O Si O O Si O Si Si O O O O O O O Si O Si Si Si O Si O O Si O Si O O O Si Si O O O O O O Si Si O O O O O O Si Si O O O O O Si Si O O O O Si O Si O Si O Hf Hf O Hf Hf Hf O O Hf Hf O O Hf Hf O Hf O O O O O O O Hf O Hf Hf O O O Hf O O O O O O Hf O O Hf O O O Hf O O O Hf O O O Hf O Hf O O O O O O O Hf Hf O Hf Hf O O O O O Mg B Mg O B O O O O O O Mg Mg Mg O Mg", "tags": "00010101010100010110011010101001110000010110100111100011001011001011111012222121222122121121212221111221221122111111122222211221112121211221211111111111111111111", "positions_angstrom": [[4.192, 7.309, 6.166], [10.113, 2.678, 6.842], [5.676, 0.878, 5.044], [3.104, 1.596, 12.859], [7.445, 2.252, 6.55], [1.375, 10.128, 11.874], [2.158, 2.069, 6.321], [5.588, 9.225, 11.613], [2.629, 6.923, 5.939], [9.317, 4.939, 15.454], [1.363, 6.406, 8.267], [1.667, 2.041, 10.801], [7.486, 5.762, 8.501], [6.693, 7.176, 8.388], [5.198, 10.013, 5.863], [9.264, 0.228, 9.314], [8.448, 8.192, 6.3], [7.412, 5.159, 9.981], [3.747, 5.262, 12.36], [10.499, 6.681, 5.899], [5.989, 3.708, 5.176], [1.337, 2.783, 15.285], [0.528, 8.144, 10.256], [3.377, 1.341, 7.117], [10.025, 8.579, 12.799], [1.363, 6.176, 6.639], [5.755, 1.407, 15.532], [5.959, 2.256, 5.927], [4.463, 8.886, 12.827], [1.162, 3.162, 7.003], [6.44, 9.789, 6.885], [5.375, 3.431, 10.691], [1.2, 6.787, 9.796], [9.43, 10.248, 10.84], [8.837, 1.728, 7.147], [5.156, 6.067, 5.807], [8.263, 9.516, 8.703], [6.666, 4.734, 7.547], [5.213, 7.354, 9.004], [2.199, 5.617, 12.489], [4.788, 8.552, 5.26], [0.454, 1.805, 13.095], [4.891, 5.882, 9.656], [4.737, 2.256, 7.027], [5.159, 0.118, 14.795], [1.644, 3.34, 8.558], [6.424, 5.077, 5.953], [4.138, 9.365, 14.327], [7.365, 1.54, 15.348], [9.703, 3.89, 14.294], [1.417, 4.276, 12.98], [8.926, 6.031, 7.817], [8.643, 1.626, 8.755], [3.774, 10.405, 6.533], [0.625, 3.23, 13.9], [5.859, 4.926, 10.622], [4.245, 7.67, 7.764], [7.83, 5.786, 5.452], [5.104, 8.435, 10.197], [1.404, 4.589, 6.316], [5.499, 0.279, 11.307], [0.045, 9.263, 11.468], [8.938, 6.659, 6.307], [8.978, 0.225, 6.535], [7.853, 4.52, 15.985], [2.813, 1.052, 8.614], [1.687, 5.749, 10.837], [1.531, 1.777, 9.246], [0.356, 0.653, 8.939], [1.702, 1.217, 12.197], [6.982, 8.667, 12.166], [8.029, 9.513, 7.092], [9.429, 7.227, 17.166], [9.516, 1.41, 22.529], [4.269, 9.243, 21.428], [0.77, 7.804, 22.952], [6.018, 1.408, 22.529], [0.92, 3.008, 17.387], [9.516, 6.659, 22.528], [4.325, 6.76, 18.955], [2.518, 8.126, 21.135], [7.766, 9.246, 21.431], [2.518, 6.656, 22.525], [4.259, 4.264, 19.326], [0.764, 5.363, 22.895], [0.768, 3.992, 21.426], [9.585, 5.667, 18.762], [7.762, 5.366, 22.901], [2.525, 0.391, 18.824], [0.712, 9.559, 19.23], [7.769, 2.558, 22.955], [7.811, 6.772, 19.074], [6.018, 2.878, 21.14], [2.483, 7.038, 17.29], [7.769, 7.807, 22.956], [4.267, 7.804, 22.954], [7.766, 3.996, 21.429], [2.6, 4.265, 17.371], [7.689, 8.302, 17.674], [5.951, 0.307, 18.894], [7.707, 9.496, 19.34], [2.518, 2.876, 21.134], [4.266, 2.555, 22.954], [4.254, 8.22, 17.422], [7.763, 0.116, 22.904], [9.506, 0.156, 20.944], [9.246, 9.89, 17.322], [6.028, 9.485, 17.362], [0.77, 2.554, 22.953], [2.513, 0.152, 20.943], [2.529, 5.668, 18.822], [6.149, 6.914, 17.161], [2.627, 9.969, 14.486], [4.179, 2.981, 17.633], [7.678, 1.536, 18.97], [0.258, 8.321, 15.597], [8.312, 8.52, 15.375], [0.768, 9.242, 21.427], [9.516, 8.13, 21.14], [6.013, 0.155, 20.944], [0.764, 0.113, 22.896], [4.268, 3.993, 21.427], [2.514, 5.402, 20.942], [0.806, 1.584, 18.917], [5.827, 4.229, 17.354], [6.018, 6.656, 22.528], [6.012, 5.405, 20.942], [6.022, 5.647, 18.848], [4.246, 1.555, 19.109], [0.721, 6.817, 19.04], [4.268, 0.113, 22.899], [2.597, 1.691, 17.159], [6.019, 8.129, 21.14], [4.269, 9.496, 19.268], [9.505, 5.406, 20.943], [7.622, 2.92, 17.42], [9.51, 0.59, 18.866], [9.517, 2.88, 21.14], [2.518, 1.406, 22.527], [0.912, 8.285, 17.564], [4.267, 5.362, 22.898], [10.221, 4.761, 16.836], [7.914, 4.221, 19.022], [0.691, 4.257, 19.197], [4.353, 8.236, 15.454], [1.295, 8.569, 13.948], [4.972, 5.505, 12.989], [4.664, 1.915, 11.527], [5.876, 1.615, 17.226], [9.49, 7.655, 15.671], [9.487, 2.149, 17.225], [5.113, 5.568, 14.291], [2.55, 9.521, 17.36], [6.043, 5.594, 12.111], [1.824, 6.938, 13.215], [4.585, 2.533, 15.425], [6.122, 5.461, 15.784], [8.585, 0.015, 15.589], [8.213, 7.956, 13.341], [9.316, 6.453, 14.835], [2.893, 1.475, 14.913]]}, "structure_after_r2SCAN": {"cell_angstrom": [10.5, 10.5, 28.0], "elements": "Si O O O O O O Si O Si O O Si O Si Si O O O O O O O Si O Si Si Si O Si O O Si O Si O O O Si Si O O O O O O Si Si O O O O O O Si Si O O O O O Si Si O O O O Si O Si O Si O Hf Hf O Hf Hf Hf O O Hf Hf O O Hf Hf O Hf O O O O O O O Hf O Hf Hf O O O Hf O O O O O O Hf O O Hf O O O Hf O O O Hf O O O Hf O Hf O O O O O O O Hf Hf O Hf Hf O O O O O Mg B Mg O B O O O O O O Mg Mg Mg O Mg", "tags": "00010101010100010110011010101001110000010110100111100011001011001011111012222121222122121121212221111221221122111111122222211221112121211221211111111111111111111", "positions_angstrom": [[4.192, 7.309, 6.166], [10.113, 2.678, 6.842], [5.676, 0.878, 5.044], [3.13, 1.494, 12.764], [7.445, 2.252, 6.55], [1.392, 10.055, 11.778], [2.158, 2.069, 6.321], [5.638, 9.137, 11.611], [2.629, 6.923, 5.939], [9.29, 4.765, 15.379], [1.363, 6.406, 8.267], [1.605, 2.018, 10.778], [7.486, 5.762, 8.501], [6.693, 7.176, 8.388], [5.198, 10.013, 5.863], [9.266, 0.228, 9.306], [8.448, 8.192, 6.3], [7.405, 5.146, 9.976], [3.699, 5.173, 12.267], [10.499, 6.681, 5.899], [5.989, 3.708, 5.176], [1.308, 2.655, 15.223], [0.468, 8.11, 10.226], [3.377, 1.341, 7.117], [10.018, 8.542, 12.769], [1.363, 6.176, 6.639], [5.727, 1.23, 15.443], [5.959, 2.256, 5.927], [4.465, 8.752, 12.758], [1.162, 3.162, 7.003], [6.44, 9.789, 6.885], [5.376, 3.377, 10.626], [1.155, 6.756, 9.791], [9.428, 10.261, 10.837], [8.837, 1.728, 7.147], [5.156, 6.067, 5.807], [8.263, 9.516, 8.703], [6.666, 4.734, 7.547], [5.213, 7.354, 9.004], [2.154, 5.518, 12.457], [4.788, 8.552, 5.26], [0.468, 1.668, 13.054], [4.898, 5.879, 9.655], [4.737, 2.256, 7.027], [5.18, -0.086, 14.734], [1.644, 3.34, 8.558], [6.424, 5.077, 5.953], [4.114, 9.211, 14.253], [7.34, 1.388, 15.289], [9.656, 3.717, 14.214], [1.387, 4.166, 12.945], [8.926, 6.031, 7.817], [8.643, 1.626, 8.755], [3.774, 10.405, 6.533], [0.6, 3.1, 13.839], [5.849, 4.878, 10.592], [4.245, 7.67, 7.764], [7.83, 5.786, 5.452], [5.112, 8.458, 10.165], [1.404, 4.589, 6.316], [5.642, 0.214, 11.428], [0.024, 9.235, 11.432], [8.938, 6.659, 6.307], [8.978, 0.225, 6.535], [7.831, 4.361, 15.932], [2.813, 1.052, 8.614], [1.589, 5.7, 10.835], [1.514, 1.769, 9.224], [0.35, 0.636, 8.896], [1.712, 1.134, 12.124], [7.001, 8.478, 12.127], [8.029, 9.513, 7.092], [9.377, 7.038, 17.079], [9.451, 1.18, 22.425], [4.204, 9.013, 21.324], [0.705, 7.574, 22.848], [5.952, 1.178, 22.425], [0.873, 2.809, 17.303], [9.451, 6.429, 22.424], [4.27, 6.533, 18.86], [2.453, 7.897, 21.031], [7.701, 9.016, 21.327], [2.453, 6.426, 22.421], [4.212, 4.037, 19.23], [0.699, 5.134, 22.79], [0.702, 3.763, 21.322], [9.524, 5.457, 18.67], [7.697, 5.136, 22.797], [2.469, 0.177, 18.718], [0.63, 9.343, 19.121], [7.703, 2.328, 22.851], [7.754, 6.564, 18.975], [5.953, 2.649, 21.036], [2.424, 6.818, 17.2], [7.704, 7.578, 22.852], [4.202, 7.575, 22.85], [7.701, 3.766, 21.325], [2.555, 4.054, 17.298], [7.624, 8.093, 17.573], [5.896, 0.085, 18.793], [7.646, 9.279, 19.24], [2.452, 2.646, 21.03], [4.2, 2.325, 22.85], [4.196, 7.999, 17.329], [7.698, -0.113, 22.8], [9.44, -0.073, 20.84], [9.13, 9.737, 17.206], [5.969, 9.275, 17.262], [0.705, 2.325, 22.849], [2.448, -0.078, 20.839], [2.473, 5.453, 18.728], [6.084, 6.704, 17.068], [2.617, 9.851, 14.399], [4.125, 2.764, 17.549], [7.607, 1.332, 18.878], [0.197, 8.176, 15.531], [8.25, 8.298, 15.288], [0.703, 9.013, 21.323], [9.451, 7.901, 21.036], [5.948, -0.074, 20.84], [0.699, -0.116, 22.792], [4.202, 3.764, 21.322], [2.449, 5.172, 20.838], [0.766, 1.366, 18.822], [5.779, 4.009, 17.254], [5.953, 6.426, 22.424], [5.946, 5.175, 20.838], [5.975, 5.426, 18.746], [4.192, 1.332, 19.019], [0.658, 6.599, 18.956], [4.203, -0.116, 22.795], [2.554, 1.479, 17.054], [5.953, 7.899, 21.036], [4.211, 9.269, 19.167], [9.44, 5.176, 20.839], [7.563, 2.702, 17.325], [9.452, 0.395, 18.763], [9.452, 2.65, 21.036], [2.452, 1.177, 22.422], [0.863, 8.06, 17.484], [4.202, 5.133, 22.794], [10.209, 4.591, 16.745], [7.845, 4.014, 18.938], [0.63, 4.038, 19.106], [4.272, 8.065, 15.369], [1.263, 8.458, 13.916], [4.905, 5.394, 12.943], [4.733, 1.831, 11.484], [5.812, 1.395, 17.134], [9.448, 7.472, 15.597], [9.441, 1.989, 17.172], [5.002, 5.422, 14.252], [2.49, 9.305, 17.266], [6.01, 5.492, 12.108], [1.806, 6.823, 13.224], [4.557, 2.35, 15.33], [6.084, 5.256, 15.687], [8.495, -0.212, 15.446], [8.249, 7.741, 13.267], [9.314, 6.275, 14.745], [2.861, 1.342, 14.818]]}, "run_times": ["melt and quench of 2 cells with the learned potential PET-MAD, 64 runs (161 atoms): 2,740 to 5,607 s each on 4 vCPUs (AMD EPYC, Intel Xeon).", "r²SCAN relaxation, 128 runs (161 atoms): 110 to 922 s each on 16 vCPUs (AMD EPYC, Intel Xeon).", "HSE06 single point, 4 runs (161 atoms): 529 to 701 s each on 16 vCPUs (AMD EPYC, Intel Xeon)."]}